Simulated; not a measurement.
{"formula": "La2OSeF2", "space_group": "R-3m", "property": "electronic permittivity and Born charges", "method": {"name": "HSE06 perturbation theory, with the ions held, on the structure from r²SCAN", "program": "dft", "known_error": "In our tests of HSE06 on 19 crystals without moments, the electronic permittivity was typically 2% from the measured one, and at worst 35% too low."}, "notes": ["Those differ slightly, which adds to the error of any difference between the runs, and can by itself fail a check.", "The indices and the reflectance, at normal incidence, hold well below the gap and above the vibrations, and the polarisability is by Clausius and Mossotti's relation. A single permittivity is a mean over directions, and the single index and the reflectance follow from the mean electronic permittivity. The principal indices are listed lowest first, and the birefringence is their spread.", "Tensors have x along a and y in the plane of a and b, and a Born tensor is that of the atom at its site's listed position, with a row for each direction of the field. An element's sites are numbered in the structure's order.", "The structure's stability wasn't tested in HSE06.", "The remaining notes are on the crystal's structure and ground state.", "The gap in r²SCAN is typically 20 to 30% too narrow, by our tests."], "caution": "Some of these results are doubtful; see the notes after them.", "values": {"electronic_permittivity": 4.32, "refractive_index": 2.08, "principal_refractive_indices": [2.051, 2.091, 2.091], "birefringence": 0.04, "reflectance_below_the_gap": 0.123, "electronic_polarisability_Å3_per_formula_unit": 13.9, "electronic_permittivity_tensor": [[4.37, 0, 0], [0, 4.37, 0], [0, 0, 4.21]], "born_charges_e": [{"site": "La1", "mean": 3.79, "tensor": [[3.84, 0, 0], [0, 3.84, 0], [0, 0, 3.68]]}, {"site": "La2", "mean": 4.39, "tensor": [[4.22, 0, 0], [0, 4.22, 0], [0, 0, 4.72]]}, {"site": "O", "mean": -2.7, "tensor": [[-2.73, 0, 0], [0, -2.73, 0], [0, 0, -2.65]]}, {"site": "Se", "mean": -2.17, "tensor": [[-2.21, 0, 0], [0, -2.21, 0], [0, 0, -2.09]]}, {"site": "F1", "mean": -1.63, "tensor": [[-1.94, 0, 0], [0, -1.94, 0], [0, 0, -1.02]]}, {"site": "F2", "mean": -1.67, "tensor": [[-1.18, 0, 0], [0, -1.18, 0], [0, 0, -2.65]]}]}, "structure": {"cell": {"a": 4.154, "c": 44.643}, "sites": [["La", "6c", 0, 0, 0.1332], ["La", "6c", 0, 0, 0.2934], ["O", "6c", 0, 0, 0.1862], ["Se", "6c", 0, 0, 0.4207], ["F", "6c", 0, 0, 0.0358], ["F", "6c", 0, 0, 0.348]], "relaxed_in": "r²SCAN", "starting_structure": "a calculated one from the Open Quantum Materials Database"}, "ground_state": {"method": "r²SCAN", "program": "dft", "energy_above_hull_meV_per_atom": 16, "magnetic_order": "none"}, "notes_on_the_results": {"notes": ["The field's k-mesh was a little too coarse. So HSE06's response is corrected by two thirds of the change that r²SCAN shows from that mesh to a converged one, since HSE06's electronic permittivity changed by about that share in our tests. Uncorrected, the mean electronic permittivity is 4.26.", "The remaining notes are on the crystal's structure and ground state.", "The crystal lies 16 meV per atom above another structure of this formula, one from OQMD in space group P6_3/m."]}, "run_times": {"this_property": ["HSE06 single point (12 atoms, 16 k-points): 10 s on 16 vCPUs (AMD EPYC).", "HSE06 DFPT permittivity and Born charges with their ground state (12 atoms, 16 k-points): 6.4 min on 16 vCPUs (AMD EPYC).", "r²SCAN DFPT permittivity and Born charges with their ground state (12 atoms, 16 k-points): 58 s on 4 vCPUs (AMD EPYC).", "r²SCAN DFPT permittivity and Born charges with their ground state (12 atoms, 49 k-points, 49-point k-mesh for the density and further k-points of its own for the field's response): 17 s on 16 vCPUs (AMD EPYC).", "Together these used 1.9 vCPU-hours."]}}